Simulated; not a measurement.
{"formula": "C18H32CdN6O8", "space_group": "C2", "property": "point defect", "of": {"defect": "C vacancy", "site": ["C", "4c", 0.1643, 0.7208, 0.3239]}, "method": {"name": "HSE06 supercell at one k-point, with the atoms held where r²SCAN+rVV10 left them after a search in PBEsol, and corrected for its size", "program": "VASP 6.6.1, with our DFT code for the band gap and the permittivities, and pydefect 0.10.1 for the correction"}, "notes": ["Only the nearest neighbours are listed, so longer bonds may be left out.", "The remaining notes are on the crystal's structure and ground state.", "The gap in r²SCAN+rVV10 is typically 20 to 30% too narrow, by our tests."], "caution": "Some of these results are doubtful; see the notes after them.", "structure": {"cell": {"a": 25.665, "b": 5.437, "c": 8.975, "beta": 107.25}, "sites": [["N", "4c", 0.045, 0, 0.9346], ["N", "4c", 0.1371, 0.5569, 0.5467], ["N", "4c", 0.154, 0.3014, 0.8255], ["H", "4c", 0.012, 0.1436, 0.6432], ["H", "4c", 0.0151, 0.8777, 0.8812], ["H", "4c", 0.0304, 0.8294, 0.6422], ["H", "4c", 0.0703, 0.0578, 0.5866], ["H", "4c", 0.0651, 0.9175, 0.0374], ["H", "4c", 0.0997, 0.854, 0.4088], ["H", "4c", 0.1123, 0.8956, 0.8612], ["H", "4c", 0.1278, 0.3761, 0.5488], ["H", "4c", 0.1485, 0.8117, 0.2111], ["H", "4c", 0.1674, 0.145, 0.7849], ["H", "4c", 0.1758, 0.6468, 0.9156], ["H", "4c", 0.1829, 0.5463, 0.307], ["H", "4c", 0.1952, 0.8384, 0.4007], ["H", "4c", 0.2334, 0.1347, 0.1544], ["H", "4c", 0.239, 0.9252, 0.0092], ["H", "4c", 0.2519, 0.3212, 0.7971], ["Cd", "2a", 0, 0.3339, 0], ["C", "4c", 0.0464, 0.0164, 0.6657], ["C", "4c", 0.0748, 0.5134, 0.2862], ["C", "4c", 0.0804, 0.0358, 0.8362], ["C", "4c", 0.1071, 0.2887, 0.8637], ["C", "4c", 0.1179, 0.6769, 0.3955], ["C", "4c", 0.1643, 0.7208, 0.3239], ["C", "4c", 0.1661, 0.6733, 0.6749], ["C", "4c", 0.1838, 0.5267, 0.8273], ["C", "4c", 0.2448, 0.4735, 0.8679], ["O", "4c", 0.0428, 0.6245, 0.1697], ["O", "4c", 0.0747, 0.2885, 0.3106], ["O", "4c", 0.0864, 0.4652, 0.9113], ["O", "4c", 0.1802, 0.8916, 0.6753]], "relaxed_in": "r²SCAN+rVV10", "starting_structure": "a measured one from the Crystallography Open Database"}, "values": {"host_band_gap_eV": 6.28, "stable_charges": null, "transition_levels": [{"charges": "0/-2", "above_valence_band_eV": null, "below_conduction_band_eV": null}]}, "ground_state": {"method": "r²SCAN+rVV10", "program": "our DFT code", "energy_above_hull_meV_per_atom": 110, "magnetic_order": "none"}, "notes_on_the_results": {"notes": ["Charges from +2 to −2 were calculated, in a supercell of 130 atoms whose images lie 10.5 Å apart. There, at one mean-value k-point, away from Γ, VASP relaxed 18 defect structures with PBEsol, and then, with r²SCAN+rVV10, the best at each charge that the defect held. A relaxation stops, often at its first step in the second functional, once it is predicted to gain under 4 meV more in the first or 8 meV in the second, and that gain is counted. One that runs out of steps may have up to 50 meV left. The size correction (after Kumagai and Oba) uses a static permittivity of 3.1 to 3.9 by axis. Of three sites it is on the one that is lowest at a charge of 0, by 0.04 and 2.78 eV in PBEsol. Its other charges were started only there, and on another site its levels may differ. Of the nine sites that C has, only three were calculated.", "VASP then ran HSE06 on three of the defect's structures and on the perfect cell, with the atoms held. Those are the states that were stable in r²SCAN or might become so, and the hybrid hasn't tested any other charge. The valence-band top is the perfect cell's highest level, moved by r²SCAN's step from its k-point to the true top, and the gap of 6.3 eV is HSE06's by our DFT code.", "The study in r²SCAN has these doubts. At a charge of −2, but for the move of the conduction-band bottom to HSE06's, electrons are bound hardly more deeply than in the perfect crystal, if at all, and may lie on the host. So that charge isn't counted. Whether a charge more negative than 0 is stable isn't known, since that turns on an energy that this method can't give. The hybrid ran only on its structures, so a level beside a charge of −2 isn't settled here either.", "As the Fermi level rises through the gap, the defect's charge seems to go from 0 to −2. (0/−2) isn't settled, and came out 5.49 eV above the valence-band top and 0.80 eV below the conduction-band bottom. It takes more than one electron at once (negative U), and there the charge −1 lies 1.05 eV higher. No positive state was found to be stable in the gap.", "Counting from the valence-band top, the study from r²SCAN+rVV10's energies, in the same gap, has (0/−2) at 5.27 eV. Not all of that study's levels are settled.", "At a charge of 0, one H atom nearby moves 1.9 Å away from the site, and then has 1 H at 0.75 Å, while 2 other H atoms move 1.4 Å, and 4 atoms have between them formed 1 H–H bond of 0.75 Å and 1 C–H bond of 1.10 Å. At a charge of −2, one H atom nearby moves 2.8 Å towards the site, and then has 1 H at 0.73 Å, while 2 other H atoms move 1.5 to 2.1 Å, and 4 atoms have between them formed 2 H–H bonds of 0.74 Å.", "At a charge of −2 at least one starting structure didn't settle, or rearranged the whole cell, and is left out.", "HSE06 often makes so wide a gap too narrow, by a few tenths of an eV or, in the widest, by over 2 eV, so levels may lie further from one edge or both than is given, and one just inside the true gap may be missed."], "on_the_method": {"known_error": "This sort of defect wasn't checked systematically, but donors' levels deeper than 0.1 eV were 0.3 eV from measured ones on average, and anion vacancies' 0.5 eV."}}, "run_times": {"this_property": ["Our DFT code, r²SCAN single point, 2 runs (65 atoms): 12 s (15 k-points) and 27 s (80 k-points) on 16 vCPUs (AMD EPYC).", "Our DFT code, r²SCAN single point with band energies, 3 runs (65 atoms, 15 k-points): from 21 s (bands at 25 k-points) to 44 s (bands at 44 k-points) on 16 vCPUs (AMD EPYC), summing to 95 s.", "Our DFT code, HSE06 single point with band energies (65 atoms, 15 k-points, bands at 5 k-points): 6.6 min on 16 vCPUs (AMD EPYC).", "Our DFT code, r²SCAN single point with band energies (65 atoms, 36 k-points, bands at 4 k-points): 17 s on 16 vCPUs (AMD EPYC).", "Our DFT code, r²SCAN DFPT Γ-point phonons, permittivity and Born charges with their ground state (65 atoms, 15 k-points, further k-points of its own for the field's response): 3.5 min on 16 vCPUs (AMD EPYC).", "pydefect, finite-size charge corrections, 19 runs: 1 to 3 s each on 4 vCPUs, summing to 46 s.", "Its runs, timed or not, include those on the perfect crystal, and the semilocal search for the defect's structures."]}}